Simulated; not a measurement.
{"formula": "Li6SeO6", "space_group": "R-3", "property": "relaxed structure and formation energy", "method": {"name": "r²SCAN", "program": "dft", "known_error": "On oxides and halides in our tests, it missed measured formation enthalpies by 0.07 eV per atom and volumes by 1% on average. Its competing phases and elements may have used any of our builds. Put on one zero, their energies agreed within 0.13 meV per atom in nine of ten, but about one magnetic run in fifty ended in another state."}, "notes": ["A learned potential took the relaxation's first steps, and DFT finished it. No distortion of lower symmetry was looked for, except any that an order of spins or orbitals brings, so the crystal may be unstable against one.", "The hull is built from a list of measured and predicted phases of these elements, in the same method. Most of those were relaxed by a learned potential and then loosely by DFT, which in a few left the potential's cell as it was.", "The formation energy is relative to bcc Li, trigonal Se and O₂ molecules.", "Our list of phases has no other structure of this formula, so none was compared.", "The gap in r²SCAN is typically 20 to 30% too narrow, by our tests."], "values": {"formation_energy_eV_per_atom": -1.785, "energy_above_hull_meV_per_atom": 4, "cohesive_energy_eV_per_atom": 4.02, "band_gap_eV": 3.15, "gap_is_direct": false, "least_direct_gap_eV": 3.64, "density_g_per_cm3": 3.14, "volume_Å3_per_atom": 8.81, "magnetic_order": "none", "dimensions_of_bonding": 3, "is_polar": false, "nearest_neighbours_Å": {"Se–O": 1.82, "Li–O": 1.93}, "neighbours": {"Li": "5 O at 1.93 to 2.17 Å [distorted LiO₅ square pyramid]", "Se": "6 O at 1.82 Å [SeO₆ octahedron]", "O": "1 Se at 1.82 Å and 5 Li at 1.93 to 2.17 Å"}, "shortest_distances_of_other_pairs_Å": {"Li–Li": 2.59}, "lowest_mixture_of_other_formulas": [{"formula": "Li4SeO5", "space_group": "C2/c", "share_of_atoms": 0.769, "formation_energy_eV_per_atom": -1.731, "structure_is_from": "the Materials Project"}, {"formula": "Li2O", "space_group": "Fm-3m", "share_of_atoms": 0.231, "formation_energy_eV_per_atom": -1.982, "structure_is_from": "the Materials Project"}], "energy_above_that_mixture_meV_per_atom": 4}, "structure": {"cell": {"a": 7.72, "c": 6.659}, "sites": [["Li", "18f", 0.0475, 0.2636, 0.6801], ["Se", "3a", 0, 0, 0], ["O", "18f", 0.0526, 0.2119, 0.1592]], "relaxed_in": "r²SCAN", "before_relaxation": {"source": "a calculated one, made by putting other elements into a structure from the Materials Project or the Crystallography Open Database and relaxing it with the learned potential PET-OMat", "space_group": "R-3", "cell": {"a": 7.78, "c": 6.893}, "sites": [["Li", "18f", 0.0486, 0.2628, 0.6846], ["Se", "3a", 0, 0, 0], ["O", "18f", 0.0546, 0.2144, 0.156]]}}, "notes_on_the_results": {"notes": ["Through its 5 O, Li shares edges with 6 Li and 2 Se, and corners with 8 Li (Li–O–Li 93 to 168°) and 1 Se. Through its 6 O, Se shares edges with 12 Li, and corners with 6 Li.", "The relaxed crystal is itself among the listed phases, one built by analogy with a form of Li₆TeO₆.", "No moments survive from a start with parallel spins.", "The band gap is indirect, from a point near k = (0.22, 0.67, 0.02) to Γ. The least direct gap lies at a point near k = (0.06, 0.02, 0). Here k is in the reciprocal axes of the conventional cell."]}, "run_times": {"relaxation_and_ground_state": ["The learned potential PET-MAD, first guess at the structure, which DFT may not use (13 atoms): 13 s on 4 vCPUs (AMD EPYC).", "r²SCAN single point, 2 runs (13 atoms): 6 s (325 k-points) and 12 s (100 k-points, spin-polarised) on 4 vCPUs (Intel Xeon).", "r²SCAN relaxation (13 atoms, 100 k-points, 5 steps): 11 s on 4 vCPUs (Intel Xeon).", "r²SCAN single point with band energies, 3 runs (13 atoms, 100 k-points): from 9 s (bands at 18 k-points) to 14 s (bands at 109 k-points) on 4 vCPUs (Intel Xeon), summing to 34 s.", "Together these used 5.1 vCPU-minutes."]}}